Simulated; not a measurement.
{"formula": "Bi3AmS6", "space_group": "P2_1/m", "property": "magnetic ground state among collinear orders", "method": {"name": "r²SCAN+rVV10", "program": "dft", "known_error": "On compounds of Ce, Yb and the actinides in our tests, it told rightly whether a magnet has a net moment or is an antiferromagnet in 29 of 41, and gave moments to 30 of 43 that have no magnetic order."}, "notes": ["The moments are spins alone, and a site's is that within a sphere whose radius is about 0.4 of its atom's shortest bond.", "A label such as S3 counts that element's sites, in the structure's order.", "The values with spin–orbit coupling rest on a further run, with no atom moved and the spins started along c. All the others leave it out.", "The polarisation is averaged over about 0.1 eV.", "Nearly all the compounds of Am from which the hull is built are copies of like elements' compounds, so a missing competing phase is likelier than usual.", "A partly filled 5f shell has several states in r²SCAN, and a calculation can end in one that is up to 0.1 eV per atom above the lowest, with another gap and another ranking of the magnetic orders. In our tests against measurement, r²SCAN bound trivalent americium too weakly, by about 0.8 eV for each Am atom, and tetravalent by 0.4. So it can make americium divalent where it really isn't.", "The moments on americium are the spins alone, without the orbital moment. In trivalent americium, the usual kind, the orbital moment cancels the spin, so americium may really have no moment.", "r²SCAN+rVV10 can give a metal moments that are too large, or that the real one lacks, and can choose the wrong order."], "caution": "Some of these results are doubtful; see the notes after them.", "values": {"magnetic_order": "ferromagnetic", "kind_of_order_is_decided_in_this_method": false, "net_moment_μB_per_formula_unit": 6.0, "magnetisation_T": 0.28, "site_moments_μB": {"Am": 5.92, "S3": -0.11, "S4": -0.04, "S5": -0.05, "S6": -0.04}, "spin_polarisation_at_fermi_level_percent": 100, "whole_band_gap_of_the_insulating_spin_eV": 1.65, "with_spin_orbit": {"sizes_of_spin_moments_μB": {"Am": 5.68}, "net_spin_moment_μB_per_formula_unit": 5.83}, "without_it_on_the_same_k_points": {"sizes_of_spin_moments_μB": {"Am": 5.92}, "net_spin_moment_μB_per_formula_unit": 6.0}, "list_of_orders": [{"order": "parallel spins", "energy_meV_per_magnetic_atom": 0}, {"order": "spins opposed in none of the Am–Am pairs at 3.98 Å, none at 4.62 Å, none at 7.80 Å and all at 11.22 Å", "energy_meV_per_magnetic_atom": 1.3}, {"order": "spins opposed in none of the Am–Am pairs at 3.98 Å, none at 4.62 Å, all at 7.80 Å and all at 11.22 Å", "energy_meV_per_magnetic_atom": 2.2}, {"order": "spins opposed in none of the Am–Am pairs at 3.98 Å, none at 4.62 Å, all at 7.80 Å and none at 11.22 Å", "energy_meV_per_magnetic_atom": 3.5}, {"order": "spins opposed in all of the Am–Am pairs at 3.98 Å, half at 4.62 Å, half at 7.80 Å and half at 11.22 Å", "energy_meV_per_magnetic_atom": 10.7}]}, "structure": {"cell": {"a": 11.427, "b": 3.981, "c": 11.587, "beta": 106.1}, "sites": [["Bi", "2e", 0.0706, 0.25, 0.1652], ["Bi", "2e", 0.3464, 0.25, 0.9102], ["Bi", "2e", 0.8104, 0.25, 0.5172], ["Am", "2e", 0.4623, 0.25, 0.3133], ["S", "2e", 0.0282, 0.25, 0.3819], ["S", "2e", 0.091, 0.25, 0.9133], ["S", "2e", 0.3914, 0.25, 0.5356], ["S", "2e", 0.5727, 0.25, 0.8871], ["S", "2e", 0.6929, 0.25, 0.2476], ["S", "2e", 0.7399, 0.25, 0.7159]], "relaxed_in": "r²SCAN+rVV10", "starting_structure": "a guess, made by putting other elements into another crystal's structure, with its cell estimated from like compounds, by learned potentials and a fit to DFT's volumes"}, "ground_state": {"method": "r²SCAN+rVV10", "program": "dft", "energy_above_hull_meV_per_atom": 34}, "notes_on_the_results": {"notes": ["By their coarse meshes of k-points, the list's energies can be several meV off.", "The magnetic order is undecided, since the lowest states are too close to rank with confidence. One of them has opposed spins and no net moment, and the values are for another.", "This is the lowest state found from nine collinear starts. The list's distances and energies, per Am, are from rougher runs with fewer k-points, on the structure relaxed from parallel spins. With the full k-points, and relaxed only where that promised a gain, the best other state lies 1.4 meV per Am higher. The list leaves out further states, from +15.5 up.", "It is a half-metal, with its gap in the minority spin. r²SCAN puts the filled 5f levels of americium too high and the empty ones too low, which can close a gap, and then makes its magnetic order and spin polarisation unreliable."]}}